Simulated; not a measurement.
{"formula": "HfNb3V8", "space_group": "P3m1", "property": "optical response and colour of a metal", "method": {"name": "r²SCAN", "program": "dft", "known_error": "In our tests on 21 metals, its reflectance near 633 nm missed the measured one by 4 percentage points in the median, but by 19 to 28 in copper, TiN and AuAl₂, and in an earlier test by 38 in VN."}, "notes": ["The spectrum is that of independent particles, without local fields or spin–orbit coupling. The free electrons' damping isn't calculated, but taken as 0.1 eV. The transitions between bands are smeared by 0.1 eV, and their lifetimes, which would smooth peaks and dips, are left out.", "A reflectance is a flat surface's at normal incidence, and the colour is that of its mirror reflection in daylight. They and ε are means over polarisations. The film is free-standing and has that mean ε, and the sunlight is AM1.5G. The sphere is far smaller than the wavelength, and a value for a range is a mean over photon energy.", "The lowest plasmon is taken as the first energy at which ε₁ rises through zero with an ε₂ under 2, or under 5 if that zero is sharp. The strongest peak of energy loss can lie far higher. Over 8 eV ε₁ often grazes zero, so the plasmon can be many eV wide, and another zero could have counted. Its energy hasn't been tested against measurement."], "values": {"unscreened_plasma_energy_of_free_electrons_eV": 2.58, "least_unscreened_plasma_energy_over_polarisations_eV": 2.45, "polarisation_of_plasmon_and_onset": "none, as they are those of the mean ε", "lowest_plasmon_eV": 10.09, "interband_onset_eV": null, "reflectance_percent": {"450 nm": 61, "550 nm": 64, "633 nm": 63, "650 nm": 63}, "permittivity_at_633_nm": {"ε1": -0.11, "ε2": 38}, "interband_ε2": {"0.5 eV": 87, "0.75 eV": 59, "1 eV": 52, "1.25 eV": 43, "1.5 eV": 43, "2 eV": 37, "3 eV": 20, "5 eV": 11}, "plasmonic_quality_−ε1/ε2_at_633_nm": 0.0, "colour_CIELAB": {"L*": 84, "a*": -2, "b*": 2, "C*": 3}, "sunlight_absorbed_by_an_opaque_piece_percent": 36, "daylight_through_a_10_nm_film_percent": 11, "width_of_hyperbolic_range_eV": 0.0, "absorption_of_a_small_sphere_in_water_um2_per_um3": {"400 to 700 nm": 9.7, "700 to 1350 nm": 3.1}, "mean_interband_ε2_from_800_to_2500_nm": 54}, "structure": {"cell": {"a": 5.11, "c": 8.121}, "sites": [["Hf", "1a", 0, 0, 0], ["Nb", "1a", 0, 0, 0.3776], ["Nb", "1b", "1/3", "2/3", 0.4989], ["Nb", "1b", "1/3", "2/3", 0.8726], ["V", "1c", "2/3", "1/3", 0.4372], ["V", "1c", "2/3", "1/3", 0.9366], ["V", "3d", 0.497, 0.503, 0.1899], ["V", "3d", 0.8359, 0.1641, 0.6833]], "relaxed_in": "r²SCAN", "starting_structure": "a calculated one from the Open Quantum Materials Database"}, "ground_state": {"method": "r²SCAN", "program": "dft", "energy_above_hull_meV_per_atom": 6, "magnetic_order": "none"}, "notes_on_the_results": {"notes": ["The free electrons' plasma energy is 2.58 eV (2.6 across c and 2.4 along c). The mean ε₁ first rises through zero at 0.74 eV, but with an ε₂ of 61 that is too damped to count as a plasmon. The lowest zero that is sharp, or has little loss, is the plasmon at 10.09 eV.", "Up to 8 eV, the mean ε₂ of the transitions between bands has a local peak of 20 at 4.3 eV. It is already over 1 at 0.3 eV, the lowest energy that is looked at, so no onset is given. A clear window, in which it stays under 1 just above the plasmon, is looked for only where the plasmon lies under 5 eV.", "At 633 nm, by axis, ε is −0.23 + 38i across c and 0.14 + 38i along c.", "The absorption of a small sphere of it in water has no strong, clear peak between 0.5 and 5 eV, but rises to 38 μm² per μm³ by 5 eV. The sphere's plasmon needs ε₁ near −3.5 and a small ε₂.", "From 0.44 eV to 0.75 eV, ε₁ is negative for one polarisation and positive for another, and that is the widest of several such stretches. But to count as hyperbolic it has to be larger in size than ε₂ in both, and no such range is 0.05 eV wide. Within that stretch it comes nearest at 0.54 eV, where ε is −25 + 81i across c and 10 + 95i along c."]}, "run_times": {"this_property": ["r²SCAN single point with independent-particle optics (12 atoms, 450 k-points, 202 bands, k·p interpolation between the k-points): 2.9 min on 4 vCPUs (AMD EPYC)."]}}